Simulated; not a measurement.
{"formula": "Na2Tl2B10O17", "space_group": "C2/c", "property": "electric field gradients and quadrupole couplings", "method": {"name": "r²SCAN", "program": "dft", "known_error": "In our tests on 74 crystals, 83 quadrupole couplings of various elements lay typically 10% from the measured ones, and within 25% four times in five, though small ones can be far off."}, "notes": ["The gradients are for atoms at rest. Vzz is the tensor's principal value of largest size. A coupling is the size of eQVzz/h, for the isotope's tabulated quadrupole moment Q (Stone, IAEA, INDC(NDS)-0833, 2021). A site's number counts its element's sites in the structure's order.", "Spin–orbit coupling is left out, which can move the gradients at and beside Tl. In our tests it moved some heavy elements' by next to nothing, and Bi's in Bi₂Se₃ by over half.", "We haven't compared a gradient at Tl with measurement, so the known error doesn't cover it.", "The remaining notes are on the crystal's structure and ground state.", "The gap in r²SCAN is typically 20 to 30% too narrow, by our tests.", "With spin–orbit coupling a gap in r²SCAN is usually too narrow, so it needn't be nearer the real one than the gap without."], "caution": "Some of these results are doubtful; see the notes after them.", "values": {"sites": {"Na": {"Vzz_1e21_V_per_m2": -1.28, "asymmetry": 0.54, "isotope": "23Na", "quadrupole_coupling_size_MHz": 3.22, "highest_NQR_line_MHz": 1.69}, "Tl": {"Vzz_1e21_V_per_m2": 7.19, "asymmetry": 0.52}, "B1": {"Vzz_1e21_V_per_m2": 2.55, "asymmetry": 0.12, "Vzz_axis": "at 88° to its shortest bond (to O)", "isotope": "11B", "quadrupole_coupling_size_MHz": 2.5, "highest_NQR_line_MHz": 1.25}, "B2": {"Vzz_1e21_V_per_m2": -0.45, "asymmetry": 0.96, "Vzz_axis": "at 16° to its shortest bond (to O)", "isotope": "11B", "quadrupole_coupling_size_MHz": 0.443, "highest_NQR_line_MHz": 0.253}, "B3": {"Vzz_1e21_V_per_m2": -0.39, "asymmetry": 0.33, "Vzz_axis": "at 16° to its shortest bond (to O)", "isotope": "11B", "quadrupole_coupling_size_MHz": 0.386, "highest_NQR_line_MHz": 0.197}, "B4": {"Vzz_1e21_V_per_m2": 2.5, "asymmetry": 0.31, "Vzz_axis": "at 90° to its shortest bond (to O)", "isotope": "11B", "quadrupole_coupling_size_MHz": 2.45, "highest_NQR_line_MHz": 1.24}, "B5": {"Vzz_1e21_V_per_m2": 2.71, "asymmetry": 0.25, "Vzz_axis": "at 89° to its shortest bond (to O)", "isotope": "11B", "quadrupole_coupling_size_MHz": 2.66, "highest_NQR_line_MHz": 1.34}, "O1": {"Vzz_1e21_V_per_m2": 9.58, "asymmetry": 0.51, "isotope": "17O", "quadrupole_coupling_size_MHz": 5.93, "highest_NQR_line_MHz": 1.7}, "O2": {"Vzz_1e21_V_per_m2": 7.46, "asymmetry": 0.07, "isotope": "17O", "quadrupole_coupling_size_MHz": 4.62, "highest_NQR_line_MHz": 1.38}, "O3": {"Vzz_1e21_V_per_m2": 7.75, "asymmetry": 0.37, "isotope": "17O", "quadrupole_coupling_size_MHz": 4.8, "highest_NQR_line_MHz": 1.4}, "O4": {"Vzz_1e21_V_per_m2": 8.02, "asymmetry": 0.21, "isotope": "17O", "quadrupole_coupling_size_MHz": 4.96, "highest_NQR_line_MHz": 1.48}, "O5": {"Vzz_1e21_V_per_m2": 8.21, "asymmetry": 0.22, "isotope": "17O", "quadrupole_coupling_size_MHz": 5.08, "highest_NQR_line_MHz": 1.51}, "O6": {"Vzz_1e21_V_per_m2": 7.64, "asymmetry": 0.51, "isotope": "17O", "quadrupole_coupling_size_MHz": 4.73, "highest_NQR_line_MHz": 1.36}, "O7": {"Vzz_1e21_V_per_m2": 9.91, "asymmetry": 0.74, "isotope": "17O", "quadrupole_coupling_size_MHz": 6.14, "highest_NQR_line_MHz": 1.69}, "O8": {"Vzz_1e21_V_per_m2": 8.71, "asymmetry": 0.53, "isotope": "17O", "quadrupole_coupling_size_MHz": 5.39, "highest_NQR_line_MHz": 1.54}, "O9": {"Vzz_1e21_V_per_m2": 8.0, "asymmetry": 0.6, "isotope": "17O", "quadrupole_coupling_size_MHz": 4.95, "highest_NQR_line_MHz": 1.4}}}, "structure": {"cell": {"a": 21.852, "b": 6.469, "c": 10.936, "beta": 105.78}, "sites": [["Na", "8f", 0.2335, 0.0451, 0.1851], ["Tl", "8f", 0.0711, 0.1885, 0.0779], ["B", "8f", 0.0553, 0.3146, 0.7365], ["B", "8f", 0.1443, 0.3308, 0.6389], ["B", "8f", 0.1547, 0.1322, 0.8449], ["B", "8f", 0.1648, 0.2313, 0.4315], ["B", "8f", 0.1832, 0.4175, 0.0044], ["O", "4e", 0, 0.5991, 0.25], ["O", "8f", 0.0795, 0.3866, 0.6427], ["O", "8f", 0.0851, 0.1656, 0.8198], ["O", "8f", 0.1404, 0.1891, 0.5302], ["O", "8f", 0.1688, 0.0906, 0.3421], ["O", "8f", 0.1753, 0.4709, 0.1197], ["O", "8f", 0.1808, 0.2314, 0.7526], ["O", "8f", 0.1834, 0.213, 0.9758], ["O", "8f", 0.1872, 0.43, 0.4177]], "relaxed_in": "r²SCAN", "starting_structure": "a measured one from the Crystallography Open Database"}, "ground_state": {"method": "r²SCAN", "program": "dft", "energy_above_hull_meV_per_atom": 0, "magnetic_order": "none"}, "notes_on_the_results": {"notes": ["By Löwdin's projections, B1's p orbital along the axis of Vzz holds 0.53 electrons, and the two across it 0.62 each on average; B4's p orbital along the axis of Vzz holds 0.53 electrons, and the two across it 0.61 each on average; B5's p orbital along the axis of Vzz holds 0.51 electrons, and the two across it 0.62 each on average. These counts move charge from anions to cations, so they compare only between sites with like neighbours, and to about 0.03 electron. In our tests an imbalance of under 0.2 electron followed the gradient poorly.", "Where the asymmetry is near 1, Vzz's sign and axis say little.", "The remaining notes are on the crystal's structure and ground state.", "The ground state's band edges weren't searched for again with spin–orbit coupling, so its gap with that may be too wide."]}, "run_times": {"this_property": ["r²SCAN single point with electric field gradients (62 atoms, 72 k-points): 25 s on 16 vCPUs (AMD EPYC).", "r²SCAN single point (62 atoms, 72 k-points): 43 s on 16 vCPUs (AMD EPYC).", "Together these used 18 vCPU-minutes."]}}